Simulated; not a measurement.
{"formula": "SrNiPdAs2", "space_group": "I-4m2", "property": "relaxed structure and formation energy", "method": {"name": "r²SCAN", "program": "dft", "known_error": "On compounds other than oxides and halides in our tests, it missed measured formation enthalpies by 0.06 eV per atom and volumes by 1.6% on average. Its competing phases and elements may have used any of our builds. Put on one zero, their energies agreed within 0.13 meV per atom in nine of ten, but about one magnetic run in fifty ended in another state."}, "notes": ["A learned potential took the relaxation's first steps, and DFT finished it. No distortion of lower symmetry was looked for, except any that an order of spins or orbitals brings, so the crystal may be unstable against one.", "The hull is built from a list of measured and predicted phases of these elements, in the same method. Most of those were relaxed by a learned potential and then loosely by DFT, which in a few left the potential's cell as it was.", "In our tests the cohesive energies of 22 transition metals missed by 0.4 eV per atom on average, and a compound carries its elements' errors in proportion.", "The states at the Fermi level are averaged over about 0.1 eV.", "Our list of phases has no other structure of this formula, so none was compared."], "values": {"formation_energy_eV_per_atom": -0.736, "energy_above_hull_meV_per_atom": 54, "cohesive_energy_eV_per_atom": 3.99, "band_gap_eV": 0.0, "states_at_fermi_level_per_eV_per_atom": 0.45, "unenhanced_sommerfeld_coefficient_mJ_per_K2_per_mol_of_atoms": 1.06, "density_g_per_cm3": 7.1, "volume_Å3_per_atom": 18.84, "magnetic_order": "none", "dimensions_of_bonding": 3, "is_polar": false, "nearest_neighbours_Å": {"Ni–As": 2.47, "Pd–As": 2.47, "Sr–As": 3.31}, "neighbours": {"Sr": "8 As at 3.31 Å [2 more As at 3.79 Å]", "Ni": "4 As at 2.47 Å and 4 Pd at 3.03 Å [NiAs₄ tetrahedron, angles 104 to 120°]", "Pd": "4 As at 2.47 Å and 4 Ni at 3.03 Å [PdAs₄ tetrahedron, angles 104 to 120°]", "As": "2 Ni at 2.47 Å, 2 Pd at 2.47 Å, 1 As at 2.68 Å and 4 Sr at 3.31 Å"}, "shortest_distances_of_other_pairs_Å": {"Sr–Ni": 3.34, "Sr–Pd": 3.34}, "lowest_mixture_of_other_formulas": [{"formula": "Sr2Pd3As3", "space_group": "Immm", "share_of_atoms": 0.533, "formation_energy_eV_per_atom": -0.951, "structure_is_by_analogy": true}, {"formula": "SrNi2As2", "space_group": "I4/mmm", "share_of_atoms": 0.333, "formation_energy_eV_per_atom": -0.729, "structure_is_from": "the Materials Project"}, {"formula": "Ni11As8", "space_group": "P4_12_12", "share_of_atoms": 0.09, "formation_energy_eV_per_atom": -0.309, "structure_is_from": "the Materials Project"}, {"formula": "NiAs2", "space_group": "Pnnm", "share_of_atoms": 0.043, "formation_energy_eV_per_atom": -0.28, "structure_is_from": "the Materials Project"}], "energy_above_that_mixture_meV_per_atom": 54}, "structure": {"cell": {"a": 4.284, "c": 10.262}, "sites": [["Sr", "2a", 0, 0, 0], ["Ni", "2c", 0, 0.5, 0.25], ["Pd", "2d", 0, 0.5, 0.75], ["As", "4e", 0, 0, 0.3694]], "relaxed_in": "r²SCAN", "before_relaxation": {"source": "a calculated one from the Alexandria database", "space_group": "I-4m2", "cell": {"a": 4.324, "c": 10.326}, "sites": [["Sr", "2a", 0, 0, 0], ["Ni", "2c", 0, 0.5, 0.25], ["Pd", "2d", 0, 0.5, 0.75], ["As", "4e", 0, 0, 0.3703]]}}, "notes_on_the_results": {"notes": ["Through its 8 As, Sr shares faces with 4 Sr, edges with 4 Sr, 4 Ni and 4 Pd, and corners with 8 Ni and 8 Pd. Through its 4 As, Ni shares edges with 4 Sr and 4 Pd, and corners with 8 Sr and 4 Ni (Ni–As–Ni 120°). Through its 4 As, Pd shares edges with 4 Sr and 4 Ni, and corners with 8 Sr and 4 Pd (Pd–As–Pd 120°).", "The formation energy is relative to fcc Sr (ferromagnetic in r²SCAN, unlike the real metal; the moments lower that metal by about 8 meV per Sr atom), ferromagnetic fcc Ni, fcc Pd (ferromagnetic in r²SCAN, unlike the real metal; the moments lower that metal by about 10 meV per Pd atom) and black As (not its usual form).", "No lower state came from starting with parallel or opposed spins."]}, "run_times": {"relaxation_and_ground_state": ["The learned potential PET-OMat, first guess at the structure, which DFT may not use (5 atoms): 8 s on 4 vCPUs (AMD EPYC).", "r²SCAN single point, 11 runs: from 13 s (5 atoms, 400 k-points, light settings) to 65 s (10 atoms, 216 k-points, spin-polarised, light settings) on 4 vCPUs (Intel Xeon), summing to 4.2 min.", "r²SCAN single point (10 atoms, 256 k-points, spin-polarised, light settings): 33 s on 16 vCPUs (Intel Xeon).", "r²SCAN relaxation, 2 runs (5 atoms): 23 s (400 k-points, 5 steps) and 39 s (972 k-points, 4 steps) on 4 vCPUs (Intel Xeon).", "r²SCAN single point with band energies (5 atoms, 512 k-points, bands at 199 k-points): 17 s on 4 vCPUs (AMD EPYC).", "Together these used 31 vCPU-minutes."]}}